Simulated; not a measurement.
{"step": "Ti(CH3CH(CH2)CH3)(CH3)Cl2* → Ti(CH3)Cl2* + CH3CH(CH2)CH3*", "abbreviations": {"CH3CH(CH2)CH3": "isobutyl, C4H9"}, "face": "γ-TiAl(110)", "about": "Part of a network of reactions for the thermal atomic layer deposition of TiAl on itself. The slab was cut from the crystal at rev-vdW-DF2's lattice (a = 2.808, c = 4.064 Å), and is 8.4 Å thick, with its lowest 57% of atoms held and Al outermost. Its indices are those of the usual four-atom cell, whose a is √2 times that one. In rev-vdW-DF2 it had the lowest surface energy, by only 1 to 3%, of 8 endings of 5 low-index faces that aren't polar, each in its smallest cell, at chemical potentials midway between those of the film's equilibria with its two neighbouring solids. In rev-vdW-DF2's tests of this slab with Cl, CO and an adatom, a finer k-mesh than the energies' moved an energy of adsorption by up to 0.02 eV (1.3%), a wider cell (where the site was the same) by 0.02 eV (1.4%), and more held layers by 0.09 eV (6.0%), where the percentages are of those energies' mean size. The film is taken to be this form of the crystal, though it may grow in another, or be amorphous. The clean slab has no moment in rev-vdW-DF2, but r²SCAN+rVV10 has a magnetic state that is 5 meV an atom lower, which isn't used.", "method": "Plane-wave PAW DFT in our DFT code. rev-vdW-DF2 made the structures and vibrations, from starts that learned potentials proposed, and r²SCAN+rVV10, optB88-vdW and RPBE are single points on those structures. optB88-vdW is close kin to rev-vdW-DF2, so their agreement shows little, and RPBE has no dispersion, so it binds large fragments too weakly. A star marks what is adsorbed. Each fragment is alone in its cell on a clean face, where a film that grows is crowded and rough. Energies are electronic, with no zero-point energy unless they say so. The slab is Al48Ti36, with its lowest 48 atoms held, in a cell of 1.37 nm² by 27.5 Å, with a dipole correction. Its k-mesh is 2×2 shifted for structures and 3×3 for energies, which are extrapolated from a Gaussian smearing of 0.2 eV. Each energy had a search for lower electronic states. rev-vdW-DF2's also tested for a magnet, and the other methods have spin only where it found one. Wavenumbers are with the slab held still, so by the reduced mass the stretch of a bond to one of its atoms is too low, by up to about half where that atom is much the lighter. Reactants and products are each at their lowest found, and apart, from runs that aren't among those timed here. Atoms count as bonded within 1.22 times the sum of their covalent radii plus 0.1 Å, and hollows of different stacking aren't told apart.", "search": "The learned potential PET-MAD began 18 scans and 40 guesses with the bonds half made, and refined the lowest, which it also tried at 24 other places. Another learned potential climbed from 32 copies of the lowest tops. DFT tried 4 of the lowest paths, and a lower one may exist. Moves between sites and conformers are taken to be faster than the step. One calculator jumped between all these structures, which is the likely cause of any warning on its trajectory's energy.", "known_errors": ["Against 15 barriers of small molecules on Ru, Rh, Ir and NiAl, derived from measurements (three are those of functionals that match molecular beams, one of them RPBE), the mean absolute error was 0.41 eV (46% of the mean size) in rev-vdW-DF2, 0.50 (55%) in r²SCAN+rVV10, 0.35 (39%) in optB88-vdW and 0.16 (18%) in RPBE. On average rev-vdW-DF2 put the 7 from the gas 0.56 eV (77%) too low, the 5 splittings on the surface 0.29 eV (31%) too low and the 3 recombinations 0.28 eV (22%) too high. In rev-vdW-DF2, 29 differences between them of over 0.2 eV (0.87 on average) were 58% off, and 86% had the right sign. So rev-vdW-DF2 missed our pass mark (0.2 eV and 25%, with differences under 50% off and 85% right in sign). RPBE met it. Trends between faces are barely tested. No measured case had a halogen, a precursor or a large ligand, or was on Mo or a silicide.", "In all 26 whole reactions that were checked against tabulated enthalpies (of metal halides, carbonyls and RuO₄), all four methods put the way from the gaseous precursor to the film too far uphill, by a mean 1.6 to 1.9 eV a molecule (47% to 57% of the mean size). Their spread doesn't show this error, and how it's shared among the steps is unknown.", "A random 162 steps were searched again on PET-MAD alone, about three times as hard and from another seed. In rev-vdW-DF2 its top was over 0.1 eV lower (about 14% of a typical barrier) in 24, and that much higher in 11. Only 10 of the lower ones were converged saddles that lead to the products, and those were at most 0.5 eV lower.", "As a test of the program alone, VASP made r²SCAN+rVV10 single points on the same structures for 1099 steps of smaller fragments without spin. Its barriers differed from our DFT code's by a mean 0.004 eV (0.6% of their mean size), and by at most 0.03."], "outcome": "The top is a saddle that was converged on DFT's forces, with a negative curvature along its mode. DFT relaxations from its two sides gave the structures before and after it. Those could stop at 0.05 eV/Å, so either may be a shelf and no true minimum.", "top_above_the_reactants_eV": {"rev-vdW-DF2": 0.63, "r²SCAN+rVV10": 0.69, "optB88-vdW": 0.64, "RPBE": 0.53, "range": "0.16 eV, 26% of their mean size (0.06 eV without RPBE)"}, "reaction_energy_eV": {"rev-vdW-DF2": 0.3, "r²SCAN+rVV10": 0.41, "optB88-vdW": 0.28, "RPBE": -0.09, "range": "0.50 eV, 185% of their mean size (0.13 eV without RPBE)", "signs": "differ, but only by RPBE's"}, "rates": {"about": "By transition-state theory, at kT/h over the highest in free energy of the top and the two sides, with no tunnelling, diffusion or count of equivalent paths. Where two fragments meet, a constant is per site, and is to be multiplied by both coverages. The adsorbate's atoms vibrate harmonically on a rigid slab, with imaginary modes and those under 50 cm⁻¹ raised to that, which understates the entropy of what is loosely bound.", "°C": [200, 300, 400], "forward": {"rev-vdW-DF2_zero_point_change_to_the_top_eV": -0.07, "rev-vdW-DF2_prefactor_over_the_top_at_300_°C_per_s": "1.9e+13", "log10_rate_constant_per_s": {"rev-vdW-DF2": [7.2, 8.4, 9.1], "r²SCAN+rVV10": [6.6, 7.8, 8.7], "optB88-vdW": [7.1, 8.2, 9.0], "RPBE": [8.3, 9.2, 9.9], "range": [1.7, 1.4, 1.2], "range_without_RPBE": [0.6, 0.6, 0.4]}}, "backward": {"rev-vdW-DF2_zero_point_change_to_the_top_eV": -0.02, "rev-vdW-DF2_prefactor_over_the_top_at_300_°C_per_s": "1.1e+12", "log10_rate_constant_per_s": {"rev-vdW-DF2": [8.8, 9.3, 9.8], "r²SCAN+rVV10": [9.3, 9.8, 10.1], "optB88-vdW": [8.4, 9.1, 9.5], "RPBE": [5.7, 6.8, 7.6], "range": [3.6, 3.0, 2.5], "range_without_RPBE": [0.9, 0.7, 0.6]}}}, "in_rev-vdW-DF2": {"apart": {"Ti(CH3CH(CH2)CH3)(CH3)Cl2*": "Ti to 4 Al and 1 Ti; C to 1 Al (×2); Cl to 1 Al (×2)", "Ti(CH3)Cl2*": "Ti to 4 Al and 1 Ti; C to 1 Al; Cl to 1 Al (×2)", "CH3CH(CH2)CH3*": "C to 1 Al"}, "along_the_path": {"before": {"eV_against_the_top_on_the_structures_mesh": -0.62, "parting_Ti1–C2_Å": 2.39, "bonded": "Ti to 4 Al and 1 Ti; C to 1 Al (×2); Cl to 1 Al (×2)"}, "top": {"eV_against_the_top_on_the_structures_mesh": 0.0, "parting_Ti1–C2_Å": 3.82, "bonded": "Ti to 4 Al and 1 Ti; C to 2 Al; C to 1 Al; Cl to 1 Al (×2)"}, "after": {"eV_against_the_top_on_the_structures_mesh": -0.38, "parting_Ti1–C2_Å": 4.75, "bonded": "Ti to 4 Al and 1 Ti; C to 1 Al (×2); Cl to 1 Al (×2)"}}, "at_the_top": {"bonds_to_the_slab_Å": {"Ti1–Ti(s)": [2.64], "Ti1–Al(s)": [2.72, 2.79, 2.9, 3.0], "C2–Al(s)": [2.23, 2.28], "C15–Al(s)": [2.18], "Cl19–Al(s)": [2.4], "Cl20–Al(s)": [2.5]}, "own_bonds_Å": {"C2–C5": 1.54, "C5–C7": 1.53, "C5–C11": 1.53, "Ti1–C15": 2.26, "Ti1–Cl19": 2.44, "Ti1–Cl20": 2.38}, "bader_charge_e": -1.96, "bader_charges_e": {"Ti1": 1.09, "C2": -0.83, "C5": 0.07, "C7": 0.01, "C11": 0.02, "C15": -0.72, "Cl19": -0.77, "Cl20": -0.75}, "work_function_eV": {"clean": 4.29, "with_it": 4.18}, "d_band_centre_of_the_bonded_atoms_when_clean_eV": 1.13, "moment_of_the_cell_μB": 0.31, "largest_move_of_a_slab_atom_Å": 0.18, "wavenumbers_cm-1": "39 53 63 73 85 91 112 136 142 145 154 161 198 221 252 262 267 269 278 302 321 378 408 415 497 563 617 802 898 926 940 961 1045 1129 1155 1156 1193 1285 1302 1342 1344 1347 1366 1390 1431 1436 1447 1452 2759 2791 2855 2888 2914 2922 2931 2973 2984 2991 2995 2998", "structure_Å": "Ti1 0.00 0.00 1.40; C2 2.22 -3.08 1.80; H3 1.60 -4.00 1.99; H4 1.52 -2.35 2.26; C5 3.53 -3.16 2.60; H6 4.35 -3.41 1.89; C7 3.87 -1.82 3.25; H8 4.84 -1.87 3.77; H9 3.94 -1.02 2.49; H10 3.10 -1.53 3.98; C11 3.48 -4.29 3.64; H12 3.29 -5.26 3.16; H13 4.43 -4.36 4.19; H14 2.67 -4.11 4.37; C15 1.73 1.15 2.30; H16 1.51 0.32 3.02; H17 2.83 1.25 2.37; H18 1.29 2.08 2.70; Cl19 -1.54 1.59 2.42; Cl20 -1.19 -1.78 2.45; Ti(s) -0.04 -0.17 -1.24; Al(s) 2.13 1.16 0.16; Al(s) -2.10 1.29 0.11; Al(s) 2.13 -1.63 0.05; Al(s) -2.05 -1.59 0.10; Al(s) 2.09 -4.33 -0.03"}}, "doubts": ["Some of these results are doubtful; see the notes after them."], "notes_on_the_results": {"doubts": ["Ti(CH3)Cl2* has a moment, but r²SCAN+rVV10 would make the whole slab a magnet. So that method ran without spin, and its energy includes rev-vdW-DF2's change with spin, of -0.01 eV.", "Ti(CH3)Cl2* has a moment in RPBE that differs from rev-vdW-DF2's by over 2 μB, so that energy may include the slab's own magnetism.", "On a rigid slab the saddle has no imaginary mode, so its lowest one is left out of the rates.", "The top has a moment, but r²SCAN+rVV10 would make the whole slab a magnet. So that method ran without spin, and its energy includes rev-vdW-DF2's change with spin, of -0.01 eV.", "The top has a moment in RPBE that differs from rev-vdW-DF2's by over 2 μB, so that energy may include the slab's own magnetism."]}, "run_times": ["a search for a fragment's poses with the learned potential PET-MAD (104 atoms): 1,371 s on 16 vCPUs (Intel Xeon).", "a search for a step's saddles with the learned potential PET-MAD (104 atoms): 2,664 s on 16 vCPUs (AMD EPYC).", "rev-vdW-DF2 search for a saddle and its ends in our DFT code, with the learned potential PET-MAD choosing the steps, 2 runs (104 atoms): 1,412 to 6,035 s each on 16 vCPUs (AMD EPYC, Intel Xeon).", "rev-vdW-DF2 relaxation of a slab in our DFT code (84 atoms): 24 s on 16 vCPUs (AMD EPYC).", "rev-vdW-DF2 single point on a slab in our DFT code, with a search for lower electronic states, 3 runs (84 to 104 atoms): 22 to 315 s each on 16 vCPUs (AMD EPYC, Intel Xeon).", "r²SCAN+rVV10 single point on a slab in our DFT code, with a search for lower electronic states, 2 runs (84 to 104 atoms): 122 to 256 s each on 16 vCPUs (AMD EPYC, Intel Xeon).", "optB88-vdW single point on a slab in our DFT code, with a search for lower electronic states (84 atoms): 37 s on 16 vCPUs (AMD EPYC).", "RPBE single point on a slab in our DFT code, with a search for lower electronic states (84 atoms): 27 s on 16 vCPUs (AMD EPYC).", "searches for saddles and their ends with a learned potential, and not DFT (104 atoms): 46 s on one shared H100.", "rev-vdW-DF2 single point on a slab in our DFT code, with a search for lower electronic states (104 atoms): 961 s on 32 vCPUs (Intel Xeon).", "optB88-vdW single point on a slab in our DFT code, with a search for lower electronic states (104 atoms): 444 s on 32 vCPUs (Intel Xeon).", "RPBE single point on a slab in our DFT code, with a search for lower electronic states (104 atoms): 450 s on 32 vCPUs (Intel Xeon).", "rev-vdW-DF2 force constants of an adsorbate by finite differences in our DFT code, 4 runs (104 atoms): 843 to 2,507 s each on 16 vCPUs (AMD EPYC, Intel Xeon)."]}